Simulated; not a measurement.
{"formula": "MnPt3", "space_group": "Cmmm", "property": "Bader charges", "method": {"name": "r²SCAN, with Bader's analysis of the density", "program": "our DFT code", "known_error": "In our tests on over 100 crystals, our DFT code's and VASP's mean charges of an element differed by 0.01 e in the median, and by about 0.3 e at most, in perchlorates, where our DFT code's match a calculation with all the electrons."}, "notes": ["Sites are numbered by element in the order of the structure's list, and are given only where an element's atoms differ by 0.05 e or more.", "A Bader charge is not an oxidation state: in a salt it's usually smaller, and in an alloy it also counts how the atoms share the space.", "Our own script averages the atoms' charges, and gives any maximum of the density on a bond between two like atoms of a non-metal or metalloid to those atoms.", "Electrons between the atoms, as in an electride, count as an atom's unless the density has a maximum there.", "The values leave out spin–orbit coupling.", "The remaining notes are on the crystal's structure and ground state.", "A non-collinear magnetic order, of which none was calculated, may be lower.", "r²SCAN can give a metal moments that are too large, or that the real one lacks, and can choose the wrong order."], "structure": {"cell": {"a": 5.554, "b": 7.694, "c": 2.818}, "sites": [["Mn", "2a", 0, 0, 0], ["Pt", "2b", 0.5, 0, 0], ["Pt", "4f", 0.25, 0.25, 0.5]], "relaxed_in": "r²SCAN", "starting_structure": "a calculated one from the Alexandria database"}, "values": {"mean_charges_e": {"Mn": 1.04, "Pt": -0.35}, "charges_of_unlike_sites_e": {"Pt1": -0.19, "Pt2": -0.42}, "mean_basin_volumes_Å3": {"Mn": 10.1, "Pt": 16.7}}, "ground_state": {"method": "r²SCAN", "program": "our DFT code", "energy_above_hull_meV_per_atom": 59, "magnetic_order": "antiferromagnetic"}, "notes_on_the_results": {"notes": ["The remaining notes are on the crystal's structure and ground state.", "The crystal lies 59 meV per atom above another structure of this formula, a measured one (COD 1523341) in space group Pm-3m."]}, "run_times": {"this_property": ["Our DFT code, r²SCAN single point with Bader charges (8 atoms, 810 k-points, spin-polarised): 25 s on 16 vCPUs (AMD EPYC)."]}}